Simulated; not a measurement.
{"formula": "LaNiHf2N4", "space_group": "Cmcm", "property": "relaxed structure and formation energy", "method": {"name": "r²SCAN", "program": "dft", "known_error": "On magnetic metals in our tests, it missed measured formation enthalpies by 0.08 eV per atom and volumes by 2% on average. Its competing phases and elements may have used any of our builds. Put on one zero, their energies agreed within 0.13 meV per atom in nine of ten, but about one magnetic run in fifty ended in another state."}, "notes": ["A learned potential took the relaxation's first steps, and DFT finished it. No distortion of lower symmetry was looked for, except any that an order of spins or orbitals brings, so the crystal may be unstable against one.", "The values with spin–orbit coupling rest on a further run, with no atom moved and the spins started along c. All the others leave it out.", "The hull is built from a list of measured and predicted phases of these elements, in the same method. Most of those were relaxed by a learned potential and then loosely by DFT, which in a few left the potential's cell as it was.", "In our tests the cohesive energies of 22 transition metals missed by 0.4 eV per atom on average, and a compound carries its elements' errors in proportion.", "The states at the Fermi level are averaged over about 0.1 eV.", "A label such as N1 counts that element's sites, in the structure's order.", "Our list of phases has no other structure of this formula, so none was compared.", "r²SCAN can give a metal moments that are too large, or that the real one lacks, and can choose the wrong order."], "caution": "Some of these results are doubtful; see the notes after them.", "structure": {"cell": {"a": 3.265, "b": 11.014, "c": 11.134}, "sites": [["La", "4c", 0, 0.1031, 0.25], ["Ni", "4c", 0, 0.839, 0.25], ["Hf", "8f", 0, 0.3662, 0.0554], ["N", "4a", 0, 0, 0], ["N", "4c", 0, 0.4371, 0.25], ["N", "8f", 0, 0.2643, 0.6075]], "relaxed_in": "r²SCAN", "before_relaxation": {"source": "a calculated one from the Alexandria database", "space_group": "Cmcm", "cell": {"a": 3.265, "b": 11.046, "c": 11.147}, "sites": [["La", "4c", 0, 0.1054, 0.25], ["Ni", "4c", 0, 0.8412, 0.25], ["Hf", "8f", 0, 0.3667, 0.0549], ["N", "4a", 0, 0, 0], ["N", "4c", 0, 0.437, 0.25], ["N", "8f", 0, 0.265, 0.6083]]}}, "values": {"formation_energy_eV_per_atom": -1.523, "energy_above_hull_meV_per_atom": 28, "cohesive_energy_eV_per_atom": 6.58, "band_gap_eV": 0.0, "states_at_fermi_level_per_eV_per_atom": 0.23, "unenhanced_sommerfeld_coefficient_mJ_per_K2_per_mol_of_atoms": 0.55, "density_g_per_cm3": 10.13, "volume_Å3_per_atom": 12.51, "magnetic_order": "ferromagnetic", "kind_of_order_is_decided_in_this_method": false, "net_moment_μB_per_formula_unit": 0.95, "formation_energy_with_spin_orbit_eV_per_atom": -1.52, "band_gap_with_spin_orbit_eV": 0.0, "states_at_fermi_level_with_spin_orbit_per_eV_per_atom": 0.24, "dimensions_of_bonding": 3, "is_polar": false, "nearest_neighbours_Å": {"Ni–N": 1.95, "Hf–N": 2.13, "La–N": 2.45}, "neighbours": {"La": "8 N (2 at 2.45, 4 at 2.70 and 2 at 3.01 Å), 3 Ni (1 at 2.91 and 2 at 3.07 Å), 2 La at 3.27 Å and 10 Hf (2 at 3.62, 4 at 3.76 and 4 at 3.79 Å) [1 more N at 3.68 Å]", "Ni": "4 N (2 at 1.95 and 2 at 1.96 Å), 4 Hf at 2.73 Å and 3 La (1 at 2.91 and 2 at 3.07 Å) [NiN₄ tetrahedron]", "Hf": "6 N at 2.13 to 2.30 Å, 2 Ni at 2.73 Å, 5 Hf (1 at 3.20, 2 at 3.27 and 2 at 3.28 Å) and 5 La (1 at 3.62, 2 at 3.76 and 2 at 3.79 Å) [HfN₆ octahedron, angles 83 to 96°]", "N1": "4 Hf at 2.28 Å and 2 La at 3.01 Å", "N2": "2 Ni at 1.96 Å (113° apart), 2 Hf at 2.30 Å and 2 La at 2.45 Å", "N3": "1 Ni at 1.95 Å, 3 Hf (1 at 2.13 and 2 at 2.25 Å) and 2 La at 2.70 Å"}, "shortest_distances_of_other_pairs_Å": {"Ni–Ni": 3.27}, "lowest_mixture_of_other_formulas": [{"formula": "LaHf3N5", "space_group": "Cmcm", "share_of_atoms": 0.75, "formation_energy_eV_per_atom": -1.892, "structure_is_from": "our own calculations"}, {"formula": "La2NiN2", "space_group": "I4/mmm", "share_of_atoms": 0.104, "formation_energy_eV_per_atom": -1.252, "structure_is_from": "Alexandria"}, {"formula": "Ni", "share_of_atoms": 0.104}, {"formula": "N2", "space_group": "Pa-3", "share_of_atoms": 0.042, "formation_energy_eV_per_atom": -0.016, "structure_is_from": "the Materials Project"}], "energy_above_that_mixture_meV_per_atom": 28}, "notes_on_the_results": {"notes": ["Through its 8 N, La shares faces with 2 La, edges with 3 Ni and 10 Hf, and corners with 2 La, 2 Ni and 4 Hf. Through its 4 N, Ni shares edges with 3 La and 4 Hf, and corners with 2 La, 2 Ni (Ni–N–Ni 113°) and 2 Hf. Through its 6 N, Hf shares edges with 5 La, 2 Ni and 5 Hf, and corners with 2 La, 1 Ni and 3 Hf (Hf–N–Hf 140 to 180°).", "The formation energy is relative to double hcp La, ferromagnetic fcc Ni, hcp Hf and N₂ molecules.", "The magnetic order is undecided, since the lowest states are too close to rank with confidence.", "Its electrons could fill whole bands, but these overlap the next by at least 0.93 eV."]}, "run_times": {"relaxation_and_ground_state": ["The learned potential PET-OMat, first guess at the structure, which DFT may not use (16 atoms): 8 s on 4 vCPUs (Intel Xeon).", "r²SCAN single point, 2 runs (16 atoms): 17 s (192 k-points, light settings) and 20 s (48 k-points, spin-polarised) on 4 vCPUs (AMD EPYC).", "r²SCAN single point, 12 runs: from 12 s (16 atoms, 192 k-points, spin-polarised, light settings) to 1.8 min (64 atoms, 48 k-points, spin-polarised, light settings) on 16 vCPUs (AMD EPYC), summing to 8.0 min.", "r²SCAN relaxation, 4 runs: from 18 s (16 atoms, 192 k-points, 7 steps) to 93 s (32 atoms, 300 k-points, spin-polarised, 5 steps) on 16 vCPUs (AMD EPYC), summing to 2.8 min.", "r²SCAN single point, 3 runs (32 atoms, 96 k-points, spin-polarised, light settings): 3.3 to 5.3 min each on 16 vCPUs (AMD EPYC), summing to 13 min.", "r²SCAN single point with band energies, 3 runs (16 atoms, 600 k-points, spin-polarised): from 33 s (bands at 8 k-points) to 52 s (bands at 206 k-points) on 16 vCPUs (AMD EPYC), summing to 2.0 min.", "r²SCAN single point with density of states (16 atoms, 96 k-points, 768-point k-mesh for the density of states, spin-polarised): 21 s on 16 vCPUs (AMD EPYC).", "r²SCAN+SOC single point with density of states (16 atoms, 96 k-points, 768-point k-mesh for the density of states): 70 s on 16 vCPUs (AMD EPYC).", "Together these used 7.4 vCPU-hours."]}}